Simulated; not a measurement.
{"formula": "MgNi2Sn", "space_group": "Fm-3m", "property": "dilute substitutional solute", "of": {"solute": "Sb"}, "method": {"name": "r²SCAN supercell, relaxed in a fixed cell and corrected for its strain", "program": "dft", "known_error": "In pure non-magnetic metals, plain r²SCAN missed 22 measured heats of solution by 0.13 eV on average and up to 0.5, 32 changes of volume by 0.6 Å³ and up to 3.8, with transition metals' the worst, and 18 bindings with a vacancy by 0.07 eV and up to 0.2, and all three heats at saturation were 0.3 to 0.7 eV too high; no compound was checked."}, "notes": ["One atom of Sb took the place of one of Sn or Mg or Ni in a supercell of 64 atoms that repeats every 10.6 Å, and the atoms were relaxed in the fixed cell. Each of three unlike sites was calculated.", "The values leave out spin–orbit coupling."], "caution": "Some of these results are doubtful; see the notes after them.", "values": {"replaces": "Sn", "heat_of_solution_from_its_element_eV": -0.4, "chemical_potential_of_the_replaced_atom_for_that_heat_from_its_element_eV": -0.49, "heat_of_solution_at_saturation_eV": 0.45, "change_of_volume_Å3_per_solute_atom": 0.0}, "structure": {"cell": {"a": 6.11}, "sites": [["Mg", "4a", 0, 0, 0], ["Ni", "8c", 0.25, 0.25, 0.25], ["Sn", "4b", 0.5, 0.5, 0.5]], "relaxed_in": "r²SCAN", "starting_structure": "a measured one from the Crystallography Open Database"}, "ground_state": {"method": "r²SCAN", "program": "dft", "energy_above_hull_meV_per_atom": 14, "magnetic_order": "none"}, "notes_on_the_results": {"notes": ["Its heat of solution on Sn is −0.40 eV, counted from rhombohedral Sb (space group R-3m), so dissolving it gives off heat. That is for the growth of the host that favours the solute most, with a chemical potential, counted from the element at 0 K, of −0.49 eV for Sn, in equilibrium with solid MgNi₂ from the Materials Project, solid Ni₃Sn₂ from the Materials Project and solid Mg₂Ni₃Sn₂ from OQMD. The heat would be 0.86 eV on Mg and 2.89 eV on Ni, in the growth that favours each. At saturation the heat on Sn is 0.45 eV, with chemical potentials, counted from the elements at 0 K, of −0.85 eV for Sb and −0.49 eV for Sn, in equilibrium with solid MgNi₂ from the Materials Project, solid Ni₃Sn₂ from the Materials Project, solid Mg₂Ni₃Sn₂ from OQMD and solid MgNiSb from the Materials Project. That heat depends on how stable solid Mg₂Ni₃Sn₂ really is, for which only a predicted structure was used. The higher the heat at saturation, the less dissolves.", "With the Sb on Sn, relaxing moves the nearest atoms: 8 Ni by 0.03 Å inwards; 6 Mg by 0.02 Å outwards. The Sb stays on the site, and as nearest neighbours has 8 Ni at 2.62 Å and 6 Mg at 3.08 Å. By the cell's stress and the host's bulk modulus, each atom of Sb would hardly change the crystal's volume, by 0.0 Å³. This state has no moments, and no run started with one on the solute.", "On Mg the Sb would change the volume by +8.3 Å³, and has 8 Ni at 2.53 Å and 6 Sn at 3.18 Å. On Ni it would change the volume by +21.2 Å³, and has 6 Ni at 2.70 to 3.38 Å, 4 Mg at 2.72 to 2.87 Å and 4 Sn at 2.79 to 2.94 Å.", "No site between the atoms was calculated. Each cell was relaxed again after the Sb had been pushed 0.3 Å off its place, so that no symmetry could hold it. That lowered the cell's energy by 0.04 eV for the lone Sb on Ni, and the results above are for that form. A lower form may still have been missed. Zero-point motion and the entropy of vibrations are left out."]}, "run_times": {"this_property": ["Choice of a supercell: 4 s on 16 vCPUs (Intel Xeon).", "r²SCAN single point, 3 runs (4 atoms, 3,456 k-points): 8 to 9 s each on 4 vCPUs (AMD EPYC), summing to 25 s.", "r²SCAN single point, 8 runs (64 atoms): from 22 s (3×3×3 k-mesh, spin-polarised) to 5.5 min (6×6×6 k-mesh) on 16 vCPUs (AMD EPYC), summing to 14 min.", "r²SCAN relaxation in a fixed cell, 10 runs (64 atoms, 3×3×3 k-mesh): from 16 s (4 steps) to 3.0 min (6 steps) on 16 vCPUs (AMD EPYC), summing to 10 min.", "Together these used 6.4 vCPU-hours.", "Its runs, timed or not, include those on the perfect crystal, but not any shared ones behind its elements' energies and its competing phases."]}}